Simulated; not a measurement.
{"formula": "Mg14NiMnO16", "space_group": "P4/mmm", "property": "lattice thermal conductivity", "of": {"temperature_K": 300}, "method": {"name": "the phonons' Boltzmann equation with three-phonon, four-phonon and isotope scattering but none by spins, and wave-like tunnelling between branches, on forces from r²SCAN+U", "program": "The DFT code, phono3py 4.13 and FourPhonon 1.3, with our own scripts for the force constants", "known_error": "In our test of r²SCAN near 300 K on 44 crystals that are bonded in three dimensions, it lay typically 13% above single crystals' measured values and 50% above polycrystals', and one in ten was off by a factor of 2. None of those was a metal or a magnet, or held hydrogen."}, "notes": ["The conductivity is a mean over directions, for the perfect lattice as it is at 0 K, whether or not that survives to this temperature.", "The force constants were fitted to the forces in 22 randomly displaced supercells, with Born charges found by perturbation theory with PBEsol+U, on the crystal as relaxed in that, with a U of 3.9 eV on Mn and 6.2 eV on Ni.", "The forces are those of the antiferromagnetic state that was calculated, at 0 K. Heat that the spins carry is left out, and so is their scattering of phonons. That scattering would lower the lattice's part, above all where the spins are disordered. In our test at 300 K, MnF₂, MnO and MnTe, and NiO and Fe₂O₃ with a U, came out at 0.7 to 1.4 times their measured conductivities, but Cr₂O₃ at 3.4 times.", "The strongest bonds set the cubic forces' share, which says little of a loosely held atom.", "The carriers' medians are weighted by the heat that each mode carries, and that of the free path needn't be the product of the other two. These medians follow whichever modes still carry the heat, so more scattering can raise them.", "Branches are counted from the lowest at each wavevector.", "The phonons' mesh has 225 wavevectors, and a listed mode's share of the heat is that of all its equivalent wavevectors together. The modes nearest Γ also stand for the longer waves that the mesh misses, so their shares, and those of the lowest frequencies, depend on the mesh.", "Tunnelling between branches is in the conductivity, and is left out of the shares of the heat and of the medians.", "This cell is nearly made up of copies of a smaller one, whose branches it folds together, so tunnelling's share isn't settled. In our test, on structures that a learned potential relaxed and with its forces, practically pure MgO, Si and AlN in cells of 16 to 64 atoms got 11 to 25% less conductivity than in their own cells, and up to 22% of it counted as tunnelling, against under 1%.", "The crystal is taken as perfectly ordered, and any mixing of its elements on one kind of site, as in a solid solution, would usually lower the conductivity, and greatly if their masses differ widely.", "An element's sites are numbered in the order in which the structure lists them.", "The heat capacity and the diffusivity too are the vibrations' alone.", "Wavevectors q are in the reciprocal axes of the conventional cell.", "The remaining notes are on the crystal's structure and ground state.", "In our tests on oxides, the gap in r²SCAN with a U missed measured ones by 0.5 eV on average, and was about as often too wide as too narrow.", "r²SCAN+U can choose the wrong magnetic order, or give one to a crystal that really has none."], "caution": "The crystal's structure or ground state is in some doubt; see the notes after the results.", "values": {"conductivity_W_per_m_K": 27, "conductivity_by_axis_W_per_m_K": {"a": 27, "b": 27, "c": 28}, "isotopically_pure_conductivity_W_per_m_K": 29, "conductivity_in_100_nm_grains_W_per_m_K": 12, "conductivity_by_axis_within_one_100_nm_grain_W_per_m_K": {"a": 12, "b": 12, "c": 14}, "frequency_below_which_heat_is_carried_in_100_nm_grains_cm-1": {"50%": 165, "90%": 372}, "percent_of_heat_by_the_lowest_three_branches_in_100_nm_grains": 45, "lattice_thermal_diffusivity_mm2_per_s": 8.3, "isochoric_heat_capacity_MJ_per_m3_K": 3.31, "heat_carriers": {"median_free_path_nm": 170, "median_speed_km_per_s": 5.8, "median_lifetime_ps": 31, "percent_of_heat_capacity_that_carries_half_the_heat": 0.27}, "frequency_below_which_heat_is_carried_cm-1": {"50%": 93, "90%": 313}, "percent_of_heat_by_frequency_cm-1": {"0 to 50": 20, "50 to 100": 31, "100 to 150": 23, "150 to 200": 7, "200 to 250": 4, "250 to 300": 4, "300 to 350": 6, "350 to 400": 2, "over 400": 3}, "percent_of_heat_by_branch": {"1": 21, "2": 43, "3": 10, "4": 4, "5": 2, "6": 1, "7 to 96": 20}, "modes_that_carry_the_most_heat": [{"branch": 2, "at": "q = (1/5, 0, 0)", "equivalent_wavevectors": 4, "frequency_cm-1": 48, "speed_km_per_s": 5.9, "lifetime_ps": 180, "percent_of_heat": 10.7}, {"branch": 1, "at": "q = (1/5, 0, 0)", "equivalent_wavevectors": 4, "frequency_cm-1": 48, "speed_km_per_s": 5.9, "lifetime_ps": 170, "percent_of_heat": 9.8}, {"branch": 2, "at": "q = (1/5, 0, 1/9)", "equivalent_wavevectors": 8, "frequency_cm-1": 71, "speed_km_per_s": 5.9, "lifetime_ps": 77, "percent_of_heat": 8.1}, {"branch": 2, "at": "q = (1/5, 1/5, 0)", "equivalent_wavevectors": 4, "frequency_cm-1": 67, "speed_km_per_s": 6.0, "lifetime_ps": 100, "percent_of_heat": 5.2}, {"branch": 1, "at": "q = (0, 0, 1/9)", "equivalent_wavevectors": 2, "frequency_cm-1": 53, "speed_km_per_s": 5.9, "lifetime_ps": 150, "percent_of_heat": 4.8}, {"branch": 2, "at": "q = (0, 0, 1/9)", "equivalent_wavevectors": 2, "frequency_cm-1": 53, "speed_km_per_s": 5.9, "lifetime_ps": 150, "percent_of_heat": 4.8}, {"branch": 2, "at": "q = (2/5, 1/5, 0)", "equivalent_wavevectors": 8, "frequency_cm-1": 104, "speed_km_per_s": 5.6, "lifetime_ps": 37, "percent_of_heat": 2.6}, {"branch": 3, "at": "q = (1/5, 0, 1/9)", "equivalent_wavevectors": 8, "frequency_cm-1": 108, "speed_km_per_s": 8.8, "lifetime_ps": 11, "percent_of_heat": 2.5}], "heat_capacity_weighted_anharmonic_linewidth_percent_of_frequency": 0.87, "cubic_forces_at_classical_thermal_displacements_percent_of_harmonic": 13, "four_phonon_percent_of_heat_carrying_phonons_scattering": 5, "tunnelling_percent_of_conductivity": null}, "structure": {"cell": {"a": 8.443, "c": 4.223}, "sites": [["Mg", "2e", 0, 0.5, 0.5], ["Mg", "4k", 0.2483, 0.2483, 0.5], ["Mg", "4l", 0.2487, 0, 0], ["Mg", "4n", 0.2476, 0.5, 0], ["Ni", "1b", 0, 0, 0.5], ["Mn", "1d", 0.5, 0.5, 0.5], ["O", "1a", 0, 0, 0], ["O", "1c", 0.5, 0.5, 0], ["O", "2f", 0, 0.5, 0], ["O", "4j", 0.2499, 0.2499, 0], ["O", "4m", 0.2499, 0, 0.5], ["O", "4o", 0.2423, 0.5, 0.5]], "relaxed_in": "r²SCAN+U (U = 2.4 eV on Ni and 1.7 eV on Mn)", "starting_structure": "a calculated one from the Materials Project"}, "ground_state": {"method": "r²SCAN+U", "program": "dft", "energy_above_hull_meV_per_atom": 9, "magnetic_order": "antiferromagnetic"}, "notes_on_the_results": {"notes": ["The conductivity would be 6% higher without four-phonon scattering, and unchanged in the relaxation-time approximation.", "Our own correction for the longest sound waves, which phono3py's mesh samples poorly, gives 20% of the conductivity.", "The grains' walls are taken to scatter every phonon. The conductivity in grains includes 1.4 W/(m K) of tunnelling, which was calculated again with the walls' scattering added to the modes' widths. The values by axis within one grain include tunnelling.", "Tunnelling isn't calculated again for the mean values without four-phonon scattering and with one isotope of each element, but is held at 1.4 W/(m K).", "By the fitted force constants, the lowest optical mode at Γ is 168 cm⁻¹, moving the atoms mostly along c, with 42% of its kinetic energy on Mn, 32% on Ni, 15% on O and 11% on Mg; and the lowest mode of the waves that double the cell, at X, is 113 cm⁻¹, moving the atoms mostly perpendicular to c, with 46% of its kinetic energy on Mg (19% on Mg3 and 13% on Mg2), 32% on O (13% on O5) and 22% on Ni. A mode can be low because its atoms are heavy, so these shares needn't show which atom is held most loosely.", "A separate calculation of its harmonic spectrum, by frozen waves, found no imaginary mode at its own wavevectors.", "The remaining notes are on the crystal's structure and ground state.", "The lowest calculated mixture of competing phases rests on the fitted energy of Ni, with which that metal's compounds are usually off by 0.1 eV for each of its atoms, and seldom by over 0.3. Alloys and other metal-rich compounds of Ni are left out in r²SCAN+U, and one of them might lower the mixture."]}, "run_times": {"this_property": ["Drawing of randomly displaced supercells: 6 s on 4 vCPUs (Intel Xeon).", "r²SCAN+U single point, 26 runs (spin-polarised): from 35 s (192 atoms, 2 k-points) to 3.5 min (320 atoms, 4 k-points) on 16 vCPUs (AMD EPYC), summing to 32 min.", "PBEsol+U single point, 2 runs (64 atoms, spin-polarised): 10 s (3×3×3 k-mesh) and 34 s (5×5×5 k-mesh) on 16 vCPUs (AMD EPYC).", "PBEsol+U relaxation (64 atoms, 3×3×3 k-mesh, spin-polarised, 5 steps): 19 s on 16 vCPUs (AMD EPYC).", "PBEsol+U single point with band energies, 3 runs (64 atoms, 5×5×5 k-mesh, spin-polarised): from 91 s to 96 s (both of those: bands at 63 k-points) on 16 vCPUs (AMD EPYC), summing to 4.7 min.", "PBEsol+U DFPT permittivity and Born charges with their ground state (64 atoms, 36 k-points, further k-points of its own for the field's response, spin-polarised): 2.0 min on 16 vCPUs (AMD EPYC).", "phono3py and FourPhonon, phonon Boltzmann transport with three-phonon scattering and randomly sampled four-phonon processes, after a fit of force constants to given forces (32 atoms, 225 three-phonon q-points): 4.6 min on 16 vCPUs (AMD EPYC).", "Together these used 12 vCPU-hours."]}}